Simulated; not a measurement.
{"formula": "Zr2FeZn", "space_group": "P4/mmm", "property": "Bader charges", "method": {"name": "r²SCAN, with Bader's analysis of the density", "program": "our DFT code", "known_error": "In our tests on over 100 crystals, our DFT code's and VASP's mean charges of an element differed by 0.01 e in the median, and by about 0.3 e at most, in perchlorates, where our DFT code's match a calculation with all the electrons."}, "notes": ["A Bader charge is not an oxidation state: in a salt it's usually smaller, and in an alloy it also counts how the atoms share the space.", "Our own script averages the atoms' charges, and gives any maximum of the density on a bond between two like atoms of a non-metal or metalloid to those atoms.", "Electrons between the atoms, as in an electride, count as an atom's unless the density has a maximum there.", "The remaining notes are on the crystal's structure and ground state.", "r²SCAN puts the magnetic metals Cr, Fe and Co too low in energy beside many of their compounds, so one that has been made can seem unstable, most of all where that element is among its competing phases.", "r²SCAN can give a metal moments that are too large, or that the real one lacks, and can choose the wrong order."], "structure": {"cell": {"a": 3.285, "c": 6.523}, "sites": [["Zr", "2g", 0, 0, 0.2359], ["Fe", "1c", 0.5, 0.5, 0], ["Zn", "1d", 0.5, 0.5, 0.5]], "relaxed_in": "r²SCAN", "starting_structure": "a calculated one from the Alexandria database"}, "values": {"mean_charges_e": {"Zr": 1.21, "Fe": -1.31, "Zn": -1.11}, "mean_basin_volumes_Å3": {"Zr": 15.7, "Fe": 19.0, "Zn": 20.1}}, "ground_state": {"method": "r²SCAN", "program": "our DFT code", "energy_above_hull_meV_per_atom": 52, "magnetic_order": "ferrimagnetic"}, "run_times": {"this_property": ["Our DFT code, r²SCAN single point with Bader charges (4 atoms, 3,072 k-points, spin-polarised): 79 s on 4 vCPUs (AMD EPYC)."]}}